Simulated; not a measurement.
{"material": "amorphous Si₆₆Zr₁₉La₁₅ oxynitride with 59% N", "nominal_atomic_percent": {"La": 6.03, "N": 35.27, "O": 24.51, "Si": 26.54, "Zr": 7.64}, "how_its_cells_were_made": "The learned potential PET-MAD-S 1.6 cooled 6 melts of about 100 atoms (starting temperature 3700 to 4000 K) at 81 to 89 K/ps, with its pressure corrected to DFT's, to 45% of their starting temperature, and then to 300 K in a few ps. VASP, in r²SCAN+rVV10 without spin, then relaxed each glass's atoms and volume at 0 K. Springs kept the hot anions from pairing. So fast a quench leaves more disorder than a real glass has, and the composition may really crystallise or unmix.", "cell": "Number 6 of 6. One cell's values scatter about the glass's.", "atoms_in_the_cell": {"La": 6, "N": 34, "O": 24, "Si": 26, "Zr": 7}, "structure": {"method": "A learned potential's quench, last relaxed in r²SCAN+rVV10 by our DFT code.", "cubic_cell_side_angstrom": 10.869, "positions_angstrom": {"La": [[5.53, 7.15, 3.93], [1.84, 1.13, 10.2], [6.71, 3.12, 8.49], [1.76, 8.69, 4.0], [4.13, 4.51, 0.67], [3.96, 0.61, 6.84]], "N": [[2.34, 4.58, 6.99], [4.76, 8.85, 10.72], [9.06, 5.37, 3.13], [10.63, 10.46, 0.04], [6.1, 2.73, 0.19], [8.11, 4.9, 8.01], [8.09, 7.62, 7.53], [4.2, 4.49, 9.09], [9.08, 10.07, 8.67], [3.92, 5.39, 4.85], [8.55, 1.43, 6.67], [10.3, 3.53, 7.07], [0.58, 0.45, 2.68], [8.47, 1.9, 1.34], [4.89, 0.67, 9.56], [8.38, 7.32, 1.3], [2.03, 0.12, 5.22], [2.09, 4.61, 1.73], [6.63, 5.08, 4.79], [6.2, 6.52, 9.49], [4.9, 3.27, 6.65], [0.85, 3.22, 10.37], [10.51, 5.56, 0.59], [4.94, 0.29, 1.51], [5.69, 5.86, 7.1], [9.79, 5.99, 5.86], [1.02, 4.98, 4.4], [10.84, 8.5, 2.38], [10.73, 1.41, 5.05], [7.77, 0.66, 4.05], [9.12, 3.45, 4.58], [8.95, 10.18, 1.99], [10.77, 9.32, 5.76], [10.79, 5.63, 8.59]], "O": [[3.49, 2.25, 0.46], [3.11, 9.33, 7.66], [6.95, 3.47, 2.75], [4.38, 8.43, 5.6], [2.58, 9.93, 0.39], [7.98, 4.66, 0.71], [7.85, 9.78, 6.28], [0.16, 0.69, 7.56], [2.16, 2.53, 3.74], [6.31, 9.54, 8.47], [6.32, 8.82, 2.35], [8.99, 1.76, 9.24], [0.07, 3.34, 2.32], [2.72, 2.33, 8.19], [1.04, 9.42, 8.96], [7.04, 10.19, 10.87], [3.61, 8.86, 2.57], [8.45, 8.15, 3.9], [2.18, 7.13, 6.01], [6.0, 0.66, 6.15], [10.04, 7.85, 9.97], [3.69, 7.12, 8.23], [1.66, 6.97, 10.23], [5.4, 6.28, 1.65]], "Si": [[0.47, 10.86, 6.02], [10.73, 10.08, 1.75], [4.0, 9.71, 1.24], [4.85, 5.96, 8.57], [9.65, 5.14, 7.38], [7.37, 3.21, 1.19], [9.68, 2.52, 5.9], [5.67, 10.08, 9.88], [0.65, 4.16, 0.88], [7.77, 4.36, 3.86], [0.08, 6.47, 10.06], [7.49, 0.45, 5.68], [10.13, 5.04, 4.49], [3.42, 7.98, 6.78], [9.43, 0.8, 8.0], [4.91, 1.48, 0.24], [7.15, 6.28, 7.99], [7.76, 9.21, 7.85], [10.44, 9.35, 9.59], [9.11, 8.41, 2.41], [3.6, 3.68, 7.68], [1.33, 1.17, 4.05], [9.03, 5.74, 1.44], [5.27, 4.75, 5.76], [1.5, 3.91, 3.12], [2.38, 5.45, 5.56]], "Zr": [[8.72, 0.45, 10.83], [9.25, 8.01, 5.72], [2.71, 8.52, 9.64], [6.42, 7.45, 0.53], [9.46, 1.46, 3.12], [0.94, 3.86, 8.38], [6.82, 10.65, 2.36]]}}, "density": {"method": "The volume that VASP's r²SCAN+rVV10 gave after the learned potential's quench.", "known_error": "It was 4% from the measured density (root mean square) in 45 oxide glasses and dense films.", "g_per_cm3": 3.96}, "thermal_conductivity": {"method": "Calculated by the harmonic theory of Allen and Feldman, in r²SCAN+rVV10 without spin, by our plane-wave PAW DFT code. That relaxed the cell's atoms again at its volume, to 0.003 eV/Å, and found its force constants by perturbation theory, at 500 eV and Γ. They were interpolated to 4×4×4 wavevectors, with the long-ranged forces of the Born charges. A mode's diffusivity sums its couplings to the others by the heat flux, and we gave that sum's delta function a Gaussian's standard deviation of 1.5 meV, which is four spacings of the lower half of the modes. The modes have Bose–Einstein statistics, and the structure is frozen at every temperature. Anharmonicity, the long free paths of sound waves, any electrons' heat and a film's interfaces are left out.", "known_error": "It usually reads low, and it failed its check on films. For about 55 bulk oxide glasses at room temperature, it gave a median 0.8 of the measured value, and 0.65 to 1.1 for eight in ten. About a quarter of those were measured as diffusivities, which we multiplied by our own heat capacities. For 19 oxide and nitride films the median was 0.8 too, but that range was 0.5 to 1.6, and it predicted the changes between one laboratory's films no better than assuming none. In–Zn and In–Ga–Zn oxides read 0.45 to 0.75, and no oxide of Hf or Zr could be checked. Other temperatures are nearly unchecked, and the cold values can be much lower still, as Si₃N₄'s was at 100 K.", "at_300_k_w_per_m_k": 0.74, "along_x_y_and_z_at_300_k_w_per_m_k": [0.686, 0.726, 0.809], "by_temperature_w_per_m_k": {"100 K": 0.348, "150 K": 0.491, "200 K": 0.598, "250 K": 0.679, "300 K": 0.74, "400 K": 0.825, "500 K": 0.877, "600 K": 0.91}}, "dielectric_response": {"method": "Perturbation theory in r²SCAN+rVV10 by our DFT code, on a shifted 2×2×2 mesh, with the ions' part from the harmonic modes at Γ. One soft mode can dominate that part in a cell.", "known_error": "These weren't themselves checked against measurements. In 356 oxide cells both constants were a median 2% above those of a method in VASP, whose static constant erred by about 25% against measured oxides. That one was 1.6 to 1.8 times too high for five of nine films with much La or Zr, and only 0.4 to 0.6 of the four highest measured constants, those of Nb₂O₅, SrTa₂O₆, LaLuO₃ and a bismuth borate.", "electronic_dielectric_constant": 4.1, "static_dielectric_constant": 13.5, "mean_born_charges_e": {"La": 4.17, "N": -2.59, "O": -2.19, "Si": 3.25, "Zr": 4.41}}, "run_times": ["r²SCAN+rVV10 relaxation, perturbation theory with a field and Allen–Feldman sums in our DFT code (97 atoms): 552 s on 16 vCPUs (AMD EPYC)."]}